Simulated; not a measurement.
{"material": "P4₂/mnm MoO₂(100) on Pnma NiGe(001)", "family": "joints between two conductors", "design": {"substrate": "NiGe", "film": "MoO2 P4_2/mnm", "fit": 1}, "method": "One abrupt interface between two stoichiometric slabs in vacuum, at 0 K, with the film strained to the substrate. Indices are on the axes of each space group's standard setting. Each crystal was relaxed beforehand in r²SCAN+rVV10 in VASP. The learned potential PET-MAD ranked its faces and endings, and with D3 chose the arrangement, and but for magnetic metals and some other magnets set the film's thinning and inner displacements and each slab's far face, which DFT holds as they are. r²SCAN+rVV10 in our DFT code (PAW, 480 eV, dipole correction) relaxed up to 6 Å on each side of the interface, and the same atoms of each slab alone, for up to three pairs of endings. The values are those of the pair with the highest work of separation less the cost of its two cuts, which is the potential's less what the bare slabs gain in DFT.", "check_against_measurements": {"summary": "The works were compared with published values for 30 pairs. The 6 pairs of solid elements, whose values rest on estimated surface energies, were 0.27 J/m² off (root mean square), but the 24 of a metal on a carbide, nitride or boride, mostly measured as liquid drops and then raised by 28% (the median by which the solid metals' calculated surface energies exceed their liquids' measured surface tensions), were 1.3 J/m² too high on average, and their differences hardly beat predicting none (1.15 against 1.26 J/m²). The work functions of 41 faces, nearly all of elements, were 0.31 eV off, and 0.11 eV too low on average. Works between other compounds, and the distance, are unchecked. About a fifth of the library was added after this comparison: most of its magnets, ordered alloys and semimetals, every crystal of over 24 atoms, and those with Pr, Nd or a noble gas.", "properties": {"work of separation": {"bar": "missed, with an error in a change of 1.18 J/m², against a bar of 0.45 and 1.44 for predicting no change", "least_change_taken_as_resolved": "1.45 J/m²"}, "contact potential": {"bar": "missed, with an error in a change of 0.41 eV, against a bar of 0.30 and 0.82 for predicting no change", "least_change_taken_as_resolved": "0.45 eV"}}}, "warnings": ["MoO₂ is taken to have no magnetic order, and so has no spin here, whether or not r²SCAN would give it a moment.", "Nothing tests how far the two crystals would react in time, or whether this interface could be grown. Other faces, endings or oxygen contents can give very different values."], "caution": "Some of these results are doubtful; see the notes after them.", "substrate": {"formula": "NiGe", "space_group": "Pnma", "lattice_lengths_A": [5.315, 3.426, 5.777], "face": "(001)", "cells_in_the_ending": 1, "outer_planes_before_relaxing": "Ge, Ni at 0.6 Å, Ni at 1.3 Å, Ge at 1.9 Å", "on_the_relaxed_bare_face": "each element's outermost atom lies at a depth of 0.0 Å for Ge and 0.7 Å for Ni", "bare_work_function_eV": 4.6}, "film": {"formula": "MoO2", "space_group": "P4_2/mnm", "lattice_lengths_A": [4.912, 4.912, 2.706], "face": "(100)", "cells_in_the_ending": 1, "outer_planes_before_relaxing": "O, Mo at 1.1 Å, O at 2.1 Å, O at 2.5 Å", "on_the_relaxed_bare_face": "each element's outermost atom lies at a depth of 0.0 Å for O and 1.4 Å for Mo", "note": "The lattice lengths are the unstrained crystal's, and the bare levels the strained film's.", "bare_work_function_eV": 6.35}, "fit": "4 cells of MoO₂(100) on 3 of NiGe(001), with [001] along [100], in 54.6 Å² and 108 atoms; the film is strained by +4.6% and −1.8% in the plane and −2.7% along its normal", "values": {"work_of_separation_J_per_m2": 1.1, "shortest_distance_across_A": 1.83, "contact_potential_eV": 1.75}, "standard_errors": {}, "definitions": {"work_of_separation_J_per_m2": "The energy to part the interface into two relaxed slabs, with the film still strained.", "shortest_distance_across_A": "The shortest distance between an atom of the substrate and one of the film.", "contact_potential_eV": "The film's work function less the substrate's, on the bare faces that join."}, "search": ["the learned potential PET-MAD, with D3's dispersion, relaxed 32 placings, and has a work of separation of 0.89 J/m² for this one", "NiGe ends, before relaxing and in one cell of its face, in Ge, Ni at 0.6 Å, Ni at 1.3 Å, Ge at 1.9 Å", "MoO₂ ends, before relaxing and in one cell of its face, in O, Mo at 1.1 Å, O at 2.1 Å, O at 2.5 Å"], "other_endings": [], "bonding": "shortest distance across 1.83 Å (O–Ge, the film's atom first); contacts within 1.17 times their covalent radii and 0.7 Å of both atoms' shortest: O–Ge 3.7 per nm² at 1.83–1.85 Å, O–Ni 3.7 per nm² at 1.99–2.04 Å, Mo–Ge 1.8 per nm² at 2.69 Å", "structure": {"cell_A": [[0.0, 5.315, 0.0], [-10.277, 0.0, 0.0], [0.0, 0.0, 38.4]], "symbols": "Ge Ni Ni Ge Ge Ni Ni Ge Ge Ni Ni Ge Ge Ni Ni Ge Ge Ni Ni Ge Ge Ni Ni Ge Ge Ni Ni Ge Ge Ni Ni Ge Ge Ni Ni Ge Ge Ni Ni Ge Ge Ni Ni Ge Ge Ni Ni Ge O Mo O O Mo O O Mo O O Mo O O Mo O O Mo O O Mo O O Mo O O Mo O O Mo O O Mo O O Mo O O Mo O O Mo O O Mo O O Mo O O Mo O O Mo O O Mo O O Mo O", "substrate_atoms": 48, "positions_from_the_learned_potential_A": [[-5.99, 1.62, 7.29], [-4.28, 0.12, 7.84], [-4.28, 2.71, 8.42], [-5.99, 4.29, 8.94], [-4.28, 1.05, 10.05], [-5.99, 2.65, 10.62], [-5.99, 5.28, 11.27], [-4.28, 3.68, 11.9], [-6.02, 1.63, 12.88], [-4.3, 0.04, 13.49], [-4.31, 2.66, 14.11], [-6.0, 4.33, 14.8], [-4.32, 0.96, 15.76], [-5.84, 2.64, 16.3], [-5.95, 5.25, 17.08], [-4.26, 3.55, 17.85], [-2.56, 1.62, 7.29], [-0.85, 0.12, 7.84], [-0.85, 2.71, 8.42], [-2.57, 4.29, 8.94], [-0.85, 1.05, 10.05], [-2.57, 2.65, 10.62], [-2.57, 5.28, 11.27], [-0.86, 3.68, 11.9], [-2.56, 1.62, 12.9], [-0.84, 0.03, 13.54], [-0.84, 2.67, 14.17], [-2.59, 4.23, 14.67], [-0.9, 1.07, 15.9], [-2.76, 2.58, 16.33], [-2.65, 5.11, 16.86], [-0.94, 3.53, 17.37], [-9.42, 1.62, 7.29], [-7.71, 0.12, 7.84], [-7.7, 2.71, 8.42], [-9.42, 4.29, 8.94], [-7.7, 1.05, 10.05], [-9.42, 2.65, 10.62], [-9.42, 5.28, 11.27], [-7.71, 3.68, 11.9], [-9.4, 1.63, 12.9], [-7.71, 0.03, 13.54], [-7.69, 2.67, 14.19], [-9.4, 4.31, 14.82], [-7.68, 1.04, 15.93], [-9.36, 2.61, 16.36], [-9.49, 5.2, 17.08], [-7.57, 3.55, 17.61], [-5.24, 0.49, 31.11], [-5.36, 4.48, 29.75], [-1.4, 0.5, 28.87], [-3.89, 4.48, 28.62], [-2.84, 0.49, 27.4], [-1.74, 4.48, 26.38], [-4.32, 0.5, 26.18], [-5.4, 4.48, 25.06], [-1.36, 0.52, 23.94], [-3.88, 4.48, 23.67], [-2.87, 0.61, 22.65], [-1.86, 4.52, 21.54], [-4.35, 0.52, 21.12], [-5.48, 4.37, 20.24], [-10.27, 0.39, 18.95], [-0.1, 0.49, 31.11], [-0.23, 4.48, 29.75], [-6.54, 0.5, 28.87], [-9.03, 4.48, 28.62], [-7.98, 0.49, 27.4], [-6.88, 4.48, 26.38], [-9.46, 0.5, 26.18], [-0.26, 4.48, 25.06], [-6.45, 0.48, 24.0], [-9.06, 4.48, 23.82], [-7.9, 0.38, 22.77], [-6.82, 4.48, 21.59], [-9.33, 0.45, 21.41], [-0.3, 4.56, 20.5], [-5.92, 0.54, 18.97], [-5.24, 3.15, 31.11], [-5.36, 1.82, 29.75], [-1.4, 3.15, 28.87], [-3.89, 1.82, 28.62], [-2.84, 3.15, 27.4], [-1.74, 1.82, 26.38], [-4.32, 3.15, 26.18], [-5.4, 1.83, 25.06], [-1.34, 3.13, 23.94], [-3.97, 1.84, 23.75], [-2.84, 3.04, 22.68], [-1.75, 1.8, 21.47], [-4.32, 3.12, 21.27], [-5.58, 1.93, 20.32], [-0.84, 3.14, 19.19], [-0.1, 3.15, 31.11], [-0.23, 1.82, 29.75], [-6.54, 3.15, 28.87], [-9.03, 1.82, 28.62], [-7.98, 3.15, 27.4], [-6.88, 1.82, 26.38], [-9.46, 3.15, 26.18], [-0.26, 1.83, 25.06], [-6.48, 3.18, 23.99], [-8.98, 1.82, 23.76], [-7.94, 3.26, 22.74], [-6.92, 1.83, 21.65], [-9.48, 3.15, 21.36], [-0.2, 1.67, 20.41], [-6.94, 3.18, 19.33]], "relaxed_positions_A": [[-5.99, 1.62, 7.29], [-4.28, 0.12, 7.84], [-4.28, 2.71, 8.42], [-5.99, 4.29, 8.94], [-4.28, 1.05, 10.05], [-5.99, 2.65, 10.62], [-5.99, 5.28, 11.27], [-4.28, 3.68, 11.9], [-6.04, 1.63, 12.87], [-4.32, 0.03, 13.49], [-4.32, 2.65, 14.11], [-6.02, 4.33, 14.82], [-4.34, 0.92, 15.77], [-5.78, 2.64, 16.33], [-6.0, 5.23, 17.11], [-4.21, 3.65, 17.81], [-2.56, 1.62, 7.29], [-0.85, 0.12, 7.84], [-0.85, 2.71, 8.42], [-2.57, 4.29, 8.94], [-0.85, 1.05, 10.05], [-2.57, 2.65, 10.62], [-2.57, 5.28, 11.27], [-0.86, 3.68, 11.9], [-2.56, 1.62, 12.89], [-0.8, 0.02, 13.57], [-0.84, 2.67, 14.15], [-2.59, 4.25, 14.67], [-0.87, 1.1, 15.91], [-2.82, 2.59, 16.27], [-2.6, 5.15, 16.84], [-1.0, 3.47, 17.37], [-9.42, 1.62, 7.29], [-7.71, 0.12, 7.84], [-7.7, 2.71, 8.42], [-9.42, 4.29, 8.94], [-7.7, 1.05, 10.05], [-9.42, 2.65, 10.62], [-9.42, 5.28, 11.27], [-7.71, 3.68, 11.9], [-9.4, 1.65, 12.89], [-7.74, 0.02, 13.56], [-7.69, 2.67, 14.2], [-9.39, 4.29, 14.89], [-7.69, 1.06, 15.97], [-9.35, 2.6, 16.46], [-9.52, 5.17, 17.15], [-7.51, 3.44, 17.68], [-5.13, 0.41, 31.08], [-5.25, 4.4, 29.71], [-1.29, 0.41, 28.84], [-3.77, 4.4, 28.59], [-2.73, 0.41, 27.37], [-1.63, 4.4, 26.35], [-4.2, 0.41, 26.14], [-5.28, 4.4, 25.03], [-1.22, 0.43, 23.92], [-3.75, 4.38, 23.64], [-2.73, 0.51, 22.59], [-1.71, 4.36, 21.52], [-4.21, 0.39, 21.12], [-5.3, 4.19, 20.21], [-10.27, 0.31, 18.99], [0.01, 0.41, 31.08], [-0.11, 4.4, 29.71], [-6.42, 0.41, 28.84], [-8.91, 4.4, 28.59], [-7.87, 0.41, 27.37], [-6.76, 4.4, 26.35], [-9.34, 0.41, 26.14], [-0.14, 4.4, 25.03], [-6.36, 0.4, 23.97], [-8.95, 4.42, 23.8], [-7.84, 0.3, 22.69], [-6.68, 4.44, 21.57], [-9.31, 0.4, 21.34], [-0.18, 4.31, 20.43], [-5.9, 0.48, 19.02], [-5.13, 3.07, 31.08], [-5.25, 1.74, 29.71], [-1.29, 3.07, 28.84], [-3.77, 1.74, 28.59], [-2.73, 3.07, 27.37], [-1.63, 1.74, 26.35], [-4.2, 3.07, 26.14], [-5.28, 1.74, 25.03], [-1.22, 3.04, 23.93], [-3.86, 1.72, 23.71], [-2.69, 2.92, 22.64], [-1.56, 1.72, 21.45], [-4.18, 2.97, 21.24], [-5.5, 1.79, 20.35], [-1.21, 3.08, 19.14], [0.01, 3.07, 31.08], [-0.11, 1.74, 29.71], [-6.42, 3.07, 28.84], [-8.91, 1.74, 28.59], [-7.87, 3.07, 27.37], [-6.76, 1.74, 26.35], [-9.34, 3.07, 26.14], [-0.14, 1.74, 25.03], [-6.35, 3.1, 23.97], [-8.85, 1.76, 23.73], [-7.8, 3.22, 22.73], [-6.84, 1.77, 21.66], [-9.31, 3.11, 21.4], [-0.06, 1.84, 20.32], [-6.88, 3.09, 19.38]], "largest_force_eV_per_A": 0.065}, "notes_on_the_results": {"warnings": ["The joined cell has rearranged, moving an atom of O in MoO₂ by 1.2 Å, and another search could end elsewhere."]}, "run_times": ["structure search with the learned potential PET-MAD and D3 (108 atoms): 226 s on 16 vCPUs (AMD EPYC).", "r²SCAN+rVV10 relaxation of a slab in our DFT code, 3 runs (48 to 108 atoms): 78 to 523 s each on 16 vCPUs (AMD EPYC, Intel Xeon).", "r²SCAN+rVV10 single point of a slab in our DFT code, 3 runs (48 to 108 atoms): 56 to 477 s each on 16 vCPUs (AMD EPYC, Intel Xeon)."]}